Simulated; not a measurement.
{"material": "amorphous SiO₂/largely crystalline HfO₂ with an oxide layer of 75% Be and 25% Th", "family": "dipole layers between amorphous silica and largely crystalline hafnia", "design": {"dopant": "Be", "codopant": "Th", "share": 25}, "added_cations_1e14_per_cm2": {"Be": 5.44, "Th": 1.81}, "method": "Learned potentials made this structure. NEP89 quenched the two films, and PET-MAD relaxed them, and then, with every mass set to 25 u, melted the middle of the stack at 5000 K, held it at 3200 K for 4.5 ps, cooled it to 1400 K in 9 ps and then to 100 K, and relaxed it. r²SCAN at 500 eV (PAW, Γ point, dipole correction) then relaxed it for up to 12 steps, towards 0.12 eV/Å. Atoms tagged 0 stayed where the potentials put them, and those tagged 2 moved as one body. The undoped stacks' and crystalline oxides' values were calculated beforehand in the DFT code, with the same PAW files. A threshold shift is the vacuum step of a blank, which is the same stack with a layer of HfO₂, less this stack's.", "check_against_measurements": "This method missed its check: for six elements, differences between mean shifts were 0.32 V off, where 0.25 was allowed and predicting no change gives 0.44. That supports a large change's direction, and not its size. The other quantities are unchecked. No measured shift was compared for Be. No measured shift was compared for Th.", "limits": "There is no silicon channel, gate metal or fixed charge, and the layer was put at the interface by hand. The potentials have no explicit long-range electrostatics. PET-MAD's energies favour large dipoles more than r²SCAN's do, so it probably exaggerates differences between layers. The slab's free faces can set its gap. The melt's height is fixed by an assumed volume for each oxide, which the added thickness mostly repeats.", "note": "This is one small glass. Its step scatters from glass to glass by 0.6 to 1.2 V, depending on the layer, so only the mean of many is a prediction. A state's shares are as the DFT code divides it among the atoms, and another division would give other shares.", "zero_of_the_shifts": "The blank only adds HfO₂ to HfO₂, which should shift nothing, yet its vacuum step lies 0.26 ± 0.05 V from that of the stack with no layer, for an unknown cause. So the zero of these shifts is unsure by about that much, and those from the blank were mostly more negative than the measured ones. This layer's mean shift is negative from the blank and positive from the stack with no layer, so the calculation doesn't show which way it moves a threshold.", "threshold_shift_of_all_cells_V": {"mean": -0.109, "standard_error": 0.065, "cells": 127, "mean_from_the_stack_with_no_layer": 0.157}, "r2SCAN": {"vacuum_step_hafnia_less_silica_eV": 0.899, "slab_gap_eV": 3.132, "highest_filled_state_shares": {"Si": 0.0, "O": 0.93, "Hf": 0.04, "Be": 0.03, "Th": 0.0}, "lowest_empty_state_shares": {"Si": 0.31, "O": 0.66, "Hf": 0.0, "Be": 0.02, "Th": 0.01}, "threshold_shift_V": -1.751, "largest_force_left_eV_per_angstrom": 0.062, "dopants": {"Be": {"effective_coordination_number": 3.1, "oxygen_bond_angstrom": 1.57, "share_of_its_oxygens_on_Si": 0.5, "share_of_its_oxygens_on_Hf": 0.5}, "Th": {"effective_coordination_number": 5.62, "oxygen_bond_angstrom": 2.325, "share_of_its_oxygens_on_Si": 0.5, "share_of_its_oxygens_on_Hf": 0.58}}, "Si_O_Si_bridges": 41, "oxygens_on_one_Si": 13, "O_O_bonds": 0}, "structure_from_the_learned_potentials": {"cell_angstrom": [10.5, 10.5, 28.0], "elements": "Si O Si O O O O O O Si O O O O Si Si O Si O Si O O O O Si O Si Si O O Si O O Si Si Si O O O Si O Si O O O Si Si Si Si O O O O O O O O O O O Si Si O O Si O O Si O O O O O O O Hf Hf O O Hf O O O Hf O O Hf O Hf O O Hf O Hf O O Hf Hf O O Hf O O Hf O O O O Hf Hf Hf O O O O O Hf O Hf O O O O O O O O Hf Hf O O O Hf Hf Hf O O O O O O Hf Hf O Be O O O Be O Be O O Be Th Th O O Be Be O O", "tags": "000101000011010100011110011110011111011001010010000110010001110111100011112121111121212121212111112212112121222211122122222112111221221212221222111111111111111111", "positions_angstrom": [[9.522, 5.212, 6.366], [1.116, 10.161, 7.576], [8.882, 2.516, 6.359], [4.583, 2.214, 13.158], [2.77, 6.05, 5.533], [0.495, 1.322, 9.463], [8.828, 3.955, 5.582], [6.67, 3.954, 8.932], [2.35, 8.626, 5.651], [1.227, 9.735, 5.986], [1.619, 1.481, 14.236], [10.428, 6.987, 14.385], [7.623, 1.512, 6.092], [4.374, 8.487, 9.92], [9.323, 7.994, 6.305], [3.425, 4.566, 9.128], [2.025, 3.406, 5.271], [4.542, 7.228, 8.816], [2.175, 1.933, 7.322], [5.428, 1.341, 12.125], [8.708, 0.961, 10.603], [9.632, 5.144, 12.64], [3.856, 6.252, 12.021], [5.944, 7.46, 7.998], [6.15, 8.318, 6.618], [5.976, 2.145, 10.819], [0.716, 8.244, 15.078], [0.232, 8.679, 8.885], [2.872, 0.238, 9.282], [8.635, 5.38, 7.733], [1.447, 2.0, 5.864], [6.941, 9.51, 10.355], [8.246, 3.0, 12.575], [7.693, 2.036, 13.763], [9.266, 3.902, 11.718], [2.469, 5.504, 11.819], [1.71, 0.561, 5.143], [4.166, 3.155, 9.343], [5.834, 8.04, 12.212], [3.375, 7.465, 6.102], [9.518, 6.581, 5.523], [10.3, 1.386, 10.937], [7.717, 8.217, 6.198], [4.542, 5.745, 9.332], [3.365, 7.484, 7.727], [2.111, 4.739, 6.247], [10.324, 6.597, 12.8], [8.258, 4.146, 8.708], [6.875, 0.624, 7.258], [3.033, 4.495, 7.542], [9.944, 7.774, 7.812], [4.746, 9.166, 15.521], [2.238, 4.267, 12.805], [5.924, 9.937, 6.71], [8.842, 2.826, 7.957], [9.583, 9.272, 9.807], [4.935, 7.755, 5.646], [0.576, 4.932, 6.745], [10.242, 9.147, 5.617], [1.606, 8.411, 9.559], [8.246, 10.203, 9.688], [5.707, 2.702, 9.342], [5.98, 1.523, 8.25], [9.354, 7.723, 12.156], [5.499, 9.09, 11.091], [8.806, 4.369, 10.216], [3.982, 4.016, 18.114], [1.67, 0.915, 8.474], [10.326, 1.927, 5.987], [8.086, 10.448, 8.103], [2.318, 4.898, 10.239], [1.233, 6.564, 12.011], [6.503, 0.994, 17.094], [1.303, 8.847, 19.031], [1.429, 4.641, 22.852], [1.47, 10.238, 17.667], [8.434, 6.086, 21.322], [0.214, 8.627, 16.63], [6.544, 8.954, 17.212], [10.33, 7.426, 18.625], [6.54, 3.844, 17.418], [1.361, 1.083, 19.236], [6.677, 2.25, 20.846], [10.081, 2.364, 18.63], [1.422, 2.198, 22.789], [5.019, 6.365, 19.188], [3.178, 3.493, 22.428], [1.608, 6.359, 19.183], [6.679, 3.5, 22.432], [0.18, 9.579, 14.23], [4.932, 9.892, 22.849], [2.951, 2.498, 18.727], [10.176, 7.493, 20.831], [3.276, 7.499, 18.723], [8.36, 1.014, 19.038], [9.591, 3.465, 16.952], [6.743, 2.263, 18.696], [2.396, 3.246, 14.456], [6.682, 10.22, 21.035], [8.435, 9.898, 22.846], [4.848, 10.241, 17.48], [3.182, 4.964, 21.037], [1.232, 3.515, 18.357], [6.685, 7.637, 18.749], [10.178, 10.219, 21.025], [6.816, 0.859, 12.889], [3.177, 2.243, 20.841], [1.442, 4.21, 15.758], [4.932, 0.835, 21.326], [10.182, 8.747, 22.415], [1.43, 0.832, 21.314], [10.171, 2.247, 20.835], [10.334, 0.851, 17.192], [4.909, 8.924, 19.013], [8.339, 6.283, 19.2], [8.43, 2.205, 22.798], [4.932, 6.082, 21.325], [6.726, 2.875, 14.682], [3.183, 8.745, 22.419], [6.692, 7.498, 20.84], [3.186, 7.492, 20.836], [3.184, 10.216, 21.028], [4.926, 4.644, 22.857], [4.283, 3.735, 15.256], [8.406, 3.554, 19.159], [1.431, 7.45, 22.784], [4.929, 1.291, 19.152], [8.344, 4.888, 17.658], [4.927, 4.967, 16.742], [8.442, 7.454, 22.797], [6.681, 4.971, 21.043], [3.112, 1.044, 17.298], [8.43, 0.839, 21.32], [1.431, 6.078, 21.318], [6.167, 7.783, 15.462], [4.925, 2.2, 22.802], [4.031, 6.813, 16.758], [4.937, 7.451, 22.795], [8.431, 4.648, 22.853], [10.181, 4.965, 21.032], [3.061, 9.007, 17.271], [6.687, 8.748, 22.425], [10.177, 3.494, 22.424], [1.433, 9.892, 22.839], [4.992, 6.793, 12.855], [5.484, 6.418, 14.269], [0.196, 0.359, 12.106], [0.003, 2.895, 11.416], [0.507, 4.393, 16.958], [2.273, 8.086, 14.948], [5.266, 2.956, 14.361], [6.784, 6.372, 16.948], [4.762, 10.444, 11.579], [3.451, 8.221, 15.893], [8.665, 9.577, 12.999], [8.451, 10.222, 16.798], [8.667, 8.662, 18.467], [7.817, 8.766, 14.853], [0.838, 0.41, 13.609], [2.882, 9.296, 9.674], [10.167, 5.85, 17.351], [8.719, 1.002, 14.466]]}, "structure_after_r2SCAN": {"cell_angstrom": [10.5, 10.5, 28.0], "elements": "Si O Si O O O O O O Si O O O O Si Si O Si O Si O O O O Si O Si Si O O Si O O Si Si Si O O O Si O Si O O O Si Si Si Si O O O O O O O O O O O Si Si O O Si O O Si O O O O O O O Hf Hf O O Hf O O O Hf O O Hf O Hf O O Hf O Hf O O Hf Hf O O Hf O O Hf O O O O Hf Hf Hf O O O O O Hf O Hf O O O O O O O O Hf Hf O O O Hf Hf Hf O O O O O O Hf Hf O Be O O O Be O Be O O Be Th Th O O Be Be O O", "tags": "000101000011010100011110011110011111011001010010000110010001110111100011112121111121212121212111112212112121222211122122222112111221221212221222111111111111111111", "positions_angstrom": [[9.522, 5.212, 6.366], [1.116, 10.161, 7.576], [8.882, 2.516, 6.359], [4.634, 2.211, 13.174], [2.77, 6.05, 5.533], [0.477, 1.338, 9.421], [8.828, 3.955, 5.582], [6.67, 3.954, 8.932], [2.35, 8.626, 5.651], [1.227, 9.735, 5.986], [1.777, 1.361, 14.072], [10.42, 6.917, 14.269], [7.623, 1.512, 6.092], [4.365, 8.517, 9.874], [9.323, 7.994, 6.305], [3.44, 4.556, 9.116], [2.025, 3.406, 5.271], [4.542, 7.228, 8.816], [2.175, 1.933, 7.322], [5.435, 1.32, 12.125], [8.73, 0.989, 10.575], [9.601, 5.077, 12.63], [3.857, 6.293, 11.872], [5.944, 7.46, 7.998], [6.15, 8.318, 6.618], [5.978, 2.128, 10.815], [0.776, 8.127, 14.944], [0.211, 8.643, 8.928], [2.87, 0.243, 9.28], [8.635, 5.38, 7.733], [1.447, 2.0, 5.864], [6.921, 9.574, 10.312], [8.243, 2.912, 12.498], [7.744, 1.939, 13.705], [9.268, 3.845, 11.698], [2.499, 5.472, 11.771], [1.71, 0.561, 5.143], [4.18, 3.149, 9.323], [5.874, 8.014, 12.072], [3.375, 7.465, 6.102], [9.518, 6.581, 5.523], [10.331, 1.376, 10.92], [7.717, 8.217, 6.198], [4.563, 5.733, 9.288], [3.365, 7.484, 7.727], [2.111, 4.739, 6.247], [10.31, 6.522, 12.7], [8.258, 4.146, 8.708], [6.875, 0.624, 7.258], [3.033, 4.495, 7.542], [9.944, 7.774, 7.812], [4.805, 8.957, 15.339], [2.376, 4.224, 12.749], [5.924, 9.937, 6.71], [8.842, 2.826, 7.957], [9.556, 9.271, 9.806], [4.935, 7.755, 5.646], [0.576, 4.932, 6.745], [10.242, 9.147, 5.617], [1.601, 8.416, 9.574], [8.246, 10.238, 9.684], [5.716, 2.698, 9.348], [5.98, 1.523, 8.25], [9.368, 7.625, 11.992], [5.494, 9.121, 11.039], [8.832, 4.34, 10.198], [4.111, 3.721, 18.171], [1.67, 0.915, 8.474], [10.326, 1.927, 5.987], [8.086, 10.448, 8.103], [2.314, 4.876, 10.192], [1.222, 6.474, 11.931], [6.554, 0.783, 16.936], [1.392, 8.6, 18.866], [1.49, 4.365, 22.684], [1.528, 10.02, 17.506], [8.496, 5.81, 21.154], [0.274, 8.445, 16.492], [6.591, 8.736, 17.079], [10.404, 7.179, 18.482], [6.618, 3.629, 17.318], [1.413, 0.822, 19.079], [6.739, 1.974, 20.678], [10.152, 2.134, 18.474], [1.484, 1.921, 22.622], [5.082, 6.076, 18.943], [3.239, 3.217, 22.261], [1.678, 6.115, 19.008], [6.74, 3.224, 22.265], [0.258, 9.482, 14.119], [4.994, 9.616, 22.681], [3.002, 2.22, 18.593], [10.237, 7.217, 20.663], [3.312, 7.309, 18.563], [8.408, 0.771, 18.861], [9.673, 3.241, 16.794], [6.786, 2.03, 18.551], [2.55, 3.128, 14.37], [6.744, 9.944, 20.868], [8.496, 9.622, 22.679], [4.904, 10.012, 17.336], [3.244, 4.688, 20.869], [1.307, 3.27, 18.204], [6.764, 7.403, 18.594], [10.24, 9.943, 20.857], [6.817, 0.79, 12.845], [3.238, 1.967, 20.673], [1.517, 4.036, 15.634], [4.994, 0.558, 21.159], [10.244, 8.471, 22.247], [1.491, 0.555, 21.146], [10.232, 1.971, 20.667], [10.394, 0.626, 17.041], [4.954, 8.664, 18.868], [8.4, 6.032, 19.04], [8.492, 1.929, 22.63], [4.994, 5.806, 21.157], [6.826, 2.792, 14.651], [3.245, 8.469, 22.251], [6.754, 7.222, 20.672], [3.247, 7.215, 20.668], [3.246, 9.94, 20.86], [4.988, 4.368, 22.689], [4.377, 3.657, 15.3], [8.487, 3.306, 19.004], [1.493, 7.174, 22.616], [4.988, 0.991, 18.992], [8.421, 4.646, 17.507], [5.005, 4.813, 16.881], [8.503, 7.178, 22.629], [6.743, 4.695, 20.875], [3.164, 0.82, 17.121], [8.491, 0.562, 21.152], [1.493, 5.802, 21.15], [6.195, 7.548, 15.319], [4.986, 1.924, 22.634], [4.132, 6.653, 16.556], [4.999, 7.175, 22.627], [8.493, 4.372, 22.686], [10.242, 4.689, 20.865], [3.123, 8.8, 17.108], [6.749, 8.472, 22.257], [10.239, 3.218, 22.257], [1.494, 9.616, 22.672], [5.058, 6.752, 12.673], [5.65, 6.285, 13.981], [0.246, 0.3, 12.02], [0.038, 2.879, 11.407], [0.575, 4.171, 16.831], [2.324, 7.915, 14.791], [5.361, 2.935, 14.388], [6.863, 6.147, 16.803], [4.734, 10.445, 11.555], [3.518, 8.03, 15.738], [8.705, 9.466, 12.93], [8.491, 9.998, 16.721], [8.724, 8.416, 18.332], [7.846, 8.604, 14.725], [0.91, 0.321, 13.511], [2.873, 9.305, 9.683], [10.244, 5.627, 17.206], [8.795, 0.883, 14.321]]}, "run_times": ["melt and quench of 2 cells with the learned potential PET-MAD, 64 runs (162 atoms): 2,350 to 7,315 s each on 4 vCPUs (AMD EPYC, Intel Xeon).", "r²SCAN relaxation, 128 runs (162 atoms): 141 to 1,270 s each on 16 vCPUs (AMD EPYC, Intel Xeon).", "HSE06 single point, 4 runs (162 atoms): 645 to 1,052 s each on 16 vCPUs (AMD EPYC, Intel Xeon)."]}